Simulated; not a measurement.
{"formula": "LiTa3B8", "space_group": "P6/mmm", "property": "relaxed structure and formation energy", "method": {"name": "r²SCAN", "program": "dft", "known_error": "On alloys and other crystals with few anions or none in our tests, it missed measured formation enthalpies by 0.05 eV per atom and volumes by 1.5% on average. Its competing phases and elements may have used any of our builds. Put on one zero, their energies agreed within 0.13 meV per atom in nine of ten, but about one magnetic run in fifty ended in another state."}, "notes": ["A learned potential took the relaxation's first steps, and DFT finished it. No distortion of lower symmetry was looked for, except any that an order of spins or orbitals brings, so the crystal may be unstable against one.", "The values with spin–orbit coupling rest on a further run, with no atom moved. All the others leave it out.", "The hull is built from a list of measured and predicted phases of these elements, in the same method. Most of those were relaxed by a learned potential and then loosely by DFT, which in a few left the potential's cell as it was.", "In our tests the cohesive energies of 22 transition metals missed by 0.4 eV per atom on average, and a compound carries its elements' errors in proportion.", "The states at the Fermi level are averaged over about 0.1 eV.", "A label such as Ta1 counts that element's sites, in the structure's order.", "The formation energy is relative to bcc Li, bcc Ta and α-rhombohedral B.", "Our list of phases has no other structure of this formula, so none was compared."], "structure": {"cell": {"a": 3.06, "c": 13.603}, "sites": [["Li", "1a", 0, 0, 0], ["Ta", "1b", 0, 0, 0.5], ["Ta", "2e", 0, 0, 0.2579], ["B", "4h", "1/3", "2/3", 0.134], ["B", "4h", "1/3", "2/3", 0.3778]], "relaxed_in": "r²SCAN", "before_relaxation": {"source": "a calculated one, made by putting other elements into a structure from the Materials Project or the Crystallography Open Database and relaxing it with the learned potential PET-OMat", "space_group": "P6/mmm", "cell": {"a": 3.068, "c": 13.489}, "sites": [["Li", "1a", 0, 0, 0], ["Ta", "1b", 0, 0, 0.5], ["Ta", "2e", 0, 0, 0.2522], ["B", "4h", "1/3", "2/3", 0.1272], ["B", "4h", "1/3", "2/3", 0.3757]]}}, "values": {"formation_energy_eV_per_atom": -0.612, "energy_above_hull_meV_per_atom": 62, "cohesive_energy_eV_per_atom": 6.86, "band_gap_eV": 0.0, "states_at_fermi_level_per_eV_per_atom": 0.21, "unenhanced_sommerfeld_coefficient_mJ_per_K2_per_mol_of_atoms": 0.49, "density_g_per_cm3": 9.58, "volume_Å3_per_atom": 9.19, "magnetic_order": "none", "formation_energy_with_spin_orbit_eV_per_atom": -0.608, "band_gap_with_spin_orbit_eV": 0.0, "states_at_fermi_level_with_spin_orbit_per_eV_per_atom": 0.22, "dimensions_of_bonding": 3, "is_polar": false, "nearest_neighbours_Å": {"B–B": 1.77, "Ta–B": 2.4, "Li–B": 2.54}, "neighbours": {"Li": "12 B at 2.54 Å and 6 Li at 3.06 Å", "Ta1": "12 B at 2.43 Å and 8 Ta (6 at 3.06 and 2 at 3.29 Å)", "Ta2": "12 B (6 at 2.40 and 6 at 2.44 Å) and 7 Ta (6 at 3.06 and 1 at 3.29 Å)", "B1": "3 B at 1.77 Å, 3 Ta at 2.44 Å and 3 Li at 2.54 Å", "B2": "3 B at 1.77 Å and 6 Ta (3 at 2.40 and 3 at 2.43 Å)"}, "shortest_distances_of_other_pairs_Å": {"Li–Ta": 3.51}, "lowest_mixture_of_other_formulas": [{"formula": "LiTa2B6", "space_group": "P6/mmm", "share_of_atoms": 0.75, "formation_energy_eV_per_atom": -0.65, "structure_is_from": "Alexandria"}, {"formula": "Ta5B12", "space_group": "R-3m", "share_of_atoms": 0.177, "formation_energy_eV_per_atom": -0.711, "structure_is_from": "our own calculations"}, {"formula": "Ta3B4", "space_group": "Immm", "share_of_atoms": 0.073, "formation_energy_eV_per_atom": -0.827, "structure_is_from": "the Materials Project"}], "energy_above_that_mixture_meV_per_atom": 62}, "notes_on_the_results": {"notes": ["No moments survive from a start with parallel spins."]}, "run_times": {"relaxation_and_ground_state": ["The learned potential PET-MAD, first guess at the structure, which DFT may not use (12 atoms): 20 s on 4 vCPUs (Intel Xeon).", "r²SCAN single point, 4 runs (12 atoms): from 6 s (1,024 k-points) to 8 s (128 k-points, spin-polarised) on 4 vCPUs, summing to 27 s.", "r²SCAN relaxation, 2 runs (12 atoms): 7 s (432 k-points, 6 steps) and 13 s (1,024 k-points, 5 steps) on 4 vCPUs (Intel Xeon 6975P-C).", "r²SCAN single point with band energies (12 atoms, 507 k-points, bands at 164 k-points): 7 s on 4 vCPUs (Intel Xeon 6975P-C).", "r²SCAN single point with density of states (12 atoms, 300 k-points, 2,400-point k-mesh for the density of states): 5 s on 4 vCPUs (AMD EPYC 9R45).", "r²SCAN+SOC single point with density of states (12 atoms, 300 k-points, 2,400-point k-mesh for the density of states): 39 s on 4 vCPUs (Intel Xeon 6975P-C).", "Together these used 7.9 vCPU-minutes."]}}